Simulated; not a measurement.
{"formula": "AgC3O2N4H3", "space_group": "P-1", "property": "quasiparticle band gap", "method": {"name": "G₀W₀ from r²SCAN with the DFT code's correction for the incomplete basis, without phonons or spin–orbit coupling, but for the values that name the coupling", "program": "The DFT code, with the basis correction from", "known_error": "In our tests on 29 compounds of Ag, G₀W₀ from r²SCAN with the basis correction and the self-energy's diagonal alone missed 16 measured band gaps by 0.2 eV on average (by 7% in the median) and by 0.4 at worst, and was too wide in 4 and too narrow in 12. It lay from 0.27 eV below to 0.70 eV above the 13 measured optical gaps, which excitons can lower, and differed from them by 9% in the median. Spin–orbit coupling was included in those tests."}, "notes": ["For the gap with spin–orbit coupling, each band edge is moved as the coupling moves it in r²SCAN.", "Excitons absorb light below this gap: by some tens of meV in a covalent semiconductor, by up to several tenths of an eV in an oxide, and by 1 to 4 eV where molecular ions or separate groups, such as NO₂⁻ or VO₄³⁻, hold them.", "Coordinates of k are in the reciprocal axes of the conventional cell."], "structure": {"cell": {"a": 4.994, "b": 7.522, "c": 8.178, "alpha": 110.29, "beta": 100.75, "gamma": 105.26}, "sites": [["Ag", "2i", 0.1118, 0.3371, 0.4572], ["C", "2i", 0.2789, 0.7467, 0.2771], ["C", "2i", 0.3337, 0.6672, 0.8555], ["C", "2i", 0.4525, 0.2267, 0.9501], ["O", "2i", 0.1105, 0.7125, 0.8286], ["O", "2i", 0.4091, 0.5454, 0.7408], ["N", "2i", 0.1611, 0.8622, 0.3782], ["N", "2i", 0.2213, 1.031, 0.3455], ["N", "2i", 0.3675, 1.0204, 0.2302], ["N", "2i", 0.408, 0.8433, 0.1869], ["H", "2i", 0.2782, 0.5991, 0.2662], ["H", "2i", 0.284, 0.0951, 0.9428], ["H", "2i", 0.351, 0.3264, 0.9171]], "relaxed_in": "r²SCAN+rVV10", "starting_structure": "a measured one from the Crystallography Open Database"}, "values": {"band_gap_eV": 6.15, "gap_type": "indirect", "valence_top_at": "zone-boundary point k = (0.5, 0, −0.5)", "conduction_bottom_at": "zone-boundary point k = (0.5, 0, 0)", "least_direct_gap_eV": 6.22, "least_direct_gap_at": "zone-boundary point k = (0.5, 0, 0)", "numerical_error_eV": 0.25, "quasiparticle_weight_at_valence_top": 0.77, "quasiparticle_weight_at_conduction_bottom": 0.8, "gap_between_the_same_states_in_r²SCAN_eV": 3.3, "gap_between_the_same_states_with_bare_exchange_eV": 13.7, "band_gap_with_spin_orbit_eV": 6.11, "least_direct_gap_with_spin_orbit_eV": 6.18}, "ground_state": {"method": "r²SCAN+rVV10", "program": "dft", "energy_above_hull_meV_per_atom": 324, "band_gap_eV": 3.28, "magnetic_order": "none"}, "notes_on_the_results": {"notes": ["G₀W₀ starts from r²SCAN without rVV10, whose gap on this structure is 3.30 eV.", "On 24 k-points, with the screening and the empty bands cut off at 100 eV, G₀W₀'s gap is an unconverged 5.76 eV between the final edge states. Extrapolating the mesh, from 12 and 24 points, changes that by −0.01 eV. The DFT code's own correction for the incomplete basis, taken from two further runs on that finer mesh, one without it and one with it and with the program's own choice of bands and screening cutoff, changes it by +0.40 eV. The numerical error is about ±0.25 eV, mostly from the basis. The basis's share of that error isn't measured for this crystal, but is taken as 40% of the correction, and at least 0.25 eV.", "The compact d levels of Ag converge very slowly with the basis in GW, so where they form a band edge, the gap rests on the DFT code's correction for that basis, and may be off by a few tenths of an eV.", "As is usual, this G₀W₀ takes only the self-energy's diagonal, and linearises the quasiparticle equation. The weights Z are from the runs without the basis correction.", "The DFT code gives the quasiparticle levels and their correction for the basis, and our own scripts extrapolate them in k-points and interpolate them onto a denser mesh of k-points."]}, "run_times": {"this_property": ["G₀W₀@r²SCAN quasiparticle energies with their ground state (26 atoms, 12 k-points, 667 bands, 100 eV screening cutoff): 35 s on 4 vCPUs (Intel Xeon).", "G₀W₀@r²SCAN quasiparticle energies with their ground state (26 atoms, 24 k-points, 667 bands, 100 eV screening cutoff): 37 s on 16 vCPUs (Intel Xeon).", "r²SCAN+rVV10 single point with band energies, 2 runs (26 atoms, 45 k-points): 7 s (bands at 15 k-points) and 14 s (bands at 1 k-point) on 16 vCPUs (Intel Xeon).", "G₀W₀@r²SCAN quasiparticle energies without the basis correction, with their ground state (26 atoms, 24 k-points, 667 bands, 100 eV screening cutoff): 2.7 min on 4 vCPUs (Intel Xeon).", "G₀W₀@r²SCAN quasiparticle energies with the basis correction, with their ground state (26 atoms, 24 k-points, 415 bands, 100 eV screening cutoff): 2.9 min on 4 vCPUs (Intel Xeon).", "r²SCAN single point, 2 runs (26 atoms): 6 s (45 k-points) and 18 s (200 k-points) on 16 vCPUs (AMD EPYC).", "r²SCAN single point with band energies, 2 runs (26 atoms, 45 k-points): 8 s (bands at 37 k-points) and 12 s (bands at 153 k-points) on 16 vCPUs (AMD EPYC).", "r²SCAN+SOC single point with band energies (26 atoms, 45 k-points, with a search for the band edges over many further k-points): 12 s on 16 vCPUs (AMD EPYC).", "r²SCAN single point with band energies (26 atoms, 45 k-points, bands at 1 k-point): 7 s on 16 vCPUs (Intel Xeon).", "Together these used 57 vCPU-minutes."]}}